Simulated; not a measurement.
{"reaction": "SnH3Et → SnH2Et + H", "what": "Loss of H from ethyltrihydridotin as a radical, in the gas", "ligands": {"Et": "ethyl"}, "about": "Each species is calculated as one uncharged molecule in vacuum, in its lowest form found, whatever its form in a real solid, liquid or vapour. Molecules are chosen to fill series, and some have never been made.", "series": ["Loss of H from MH3Et as a radical, in the gas", "Loss of X from SnEtX3 as a radical, in the gas", "Loss of H from SnH3Z as a radical, in the gas", "Loss of H from SnHₙEt₄₋ₙ as a radical, in the gas"], "method": {"program": "The DFT code, in Gaussian basis sets, with all electrons and scalar relativity (X2C).", "structures": "Shapes, conformers and spins were searched with the learned potential OrbMol-v2. The lowest few of each spin were then relaxed in PBE0-D3(BJ), which also gave the harmonic vibrations. That used x2c-TZVPPall on C and H, and the energies' basis on other atoms.", "energies": "Single points on those structures, each with a search for lower electronic states, in x2c-TZVPPall (quadruple zeta from K on) with added diffuse functions, and with no counterpoise correction. Open shells are unrestricted, and so is a singlet where that lowers it. Each species has the spin that is lowest in ωB97M-V, which is the main method. ωB97M(2) is a double hybrid.", "CCSD(T)": "On restricted Hartree–Fock orbitals, in x2c-TZVPPall, plus MP2's change on going to x2c-QZVPPall with added diffuse functions. Hf to Hg instead have cc-pwCVTZ-PP and cc-pwCVQZ-PP, with core potentials. The valence is correlated, with any shells just under it, and the rest is frozen. It isn't extrapolated to a complete basis.", "thermal_terms": "An ideal gas at 1 bar, of rigid rotors with PBE0-D3(BJ)'s unscaled harmonic vibrations. The entropy of modes under about 100 cm⁻¹ is damped by Grimme's formula. Only one conformer counts, so entropies and free energies of floppy molecules are rough. All the methods share these terms, and the spin–orbit shift.", "charges_and_bond_orders": "Intrinsic charges and spin populations come from the DFT code's own form of intrinsic atomic orbitals, and bond orders are Wiberg–Mayer indices in similar orbitals.", "spin_orbit_coupling": "Its shift is that of self-consistent two-component PBE0, in a triple-zeta basis with spin–orbit core potentials on heavy atoms. A light degenerate radical has its first-order lowering instead, and a free F, Cl or Br atom has its hydride's shift plus that lowering (an atom's from the DFT code's built-in PBE atom)."}, "check_against_measurements": "On 36 measured main-group bond enthalpies (nearly all to H, halogens or alkyls, and none of them to Ga or In), ωB97M-V is off by a mean of 10 kJ/mol (3.1%), and passes the marks that were set beforehand. Its changes between like molecules are 18% off, and 40 of the 40 clear ones have the right sign. The other methods' mean errors are PBE0-D3(BJ) 4.7% on 39, r²SCAN-D4 5.4% on 39, ωB97M(2) 3.3%, CCSD(T) 3.3% on 38. Cases that the two ωB97M functionals were probably fitted to don't count for those.", "check_of_the_search": "Of 139 random reactions that were searched again, with 2.5 times the effort and other random starts, 0 of 263 species and 2 of 32 saddles came out over 4 kJ/mol lower. The largest fall in a barrier was 41 kJ/mol (13%). The reaction enthalpies moved by a mean of 0.1 kJ/mol (0.04%). That leaves out 1 whose repeat hadn't ended.", "products_less_reactants": {"enthalpy_at_298_K_kJ_per_mol": {"ωB97M-V": 317.2, "PBE0-D3(BJ)": 305.7, "r²SCAN-D4": 305.8, "ωB97M(2)": 319.6, "CCSD(T)": 319.7}, "agreement": "The 5 values agree on its sign. They span 14 kJ/mol, or 4% of ωB97M-V's.", "its_parts_kJ_per_mol": {"ωB97M-V electronic energy": 333.1, "spin–orbit shift": -0.3, "PBE0-D3(BJ) zero-point energy": -21.1, "heating to 298 K": 5.6}, "PBE0-D3(BJ)_entropy_at_298_K_J_per_mol_K": 117, "ωB97M-V_Gibbs_energy_at_1_bar_kJ_per_mol": {"298 K": 282, "500 K": 258, "700 K": 233}, "D3(BJ)_dispersion's_part_of_PBE0's_value_kJ_per_mol": 0.9}, "the_broken_bond_in_PBE0-D3(BJ)": {"ligand": "H", "distances_Å": {"Sn–H": 1.713}, "bond_order": 0.95, "relaxed_force_constant_N_per_m": 215, "ligand's_intrinsic_charge_e": -0.15, "ligand's_Bader_charge_e": -0.36, "electronic_energy_to_part_the_unrelaxed_fragments_kJ_per_mol": 322, "their_relaxation_afterwards_kJ_per_mol": {"the rest": -1, "the ligand": 0}}, "ceilings_on_the_rate": {"method": "A rough ceiling, as no path was searched: the equilibrium constant, times the rate at which the two products would rejoin if every collision of hard spheres 5 Å across did so, and at most kT/h. A barrier to rejoining, a change of spin or the need to line up makes the real rate lower, perhaps by powers of ten. It's the forward rate alone, in the high-pressure limit, so a small molecule at a reactor's pressure can be far slower, and a surface far faster. The rates aren't checked against measurements, and an error of 10 kJ/mol changes one 8-fold at 300 °C. The methods share their entropies, whose error can be tenfold too, and isn't in the spread.", "200 °C": {"log10_of_the_rate_per_s": {"ωB97M-V": -18.3, "PBE0-D3(BJ)": -17.0, "r²SCAN-D4": -17.0, "ωB97M(2)": -18.5, "CCSD(T)": -18.5}, "spread_across_methods_in_powers_of_ten": 1.5, "in_ωB97M-V": {"set_by": "the products' parting", "ΔH_kJ_per_mol": 319, "log10_of_the_prefactor_of_exp(−ΔH/RT)_per_s": 17.0}}, "300 °C": {"log10_of_the_rate_per_s": {"ωB97M-V": -12.1, "PBE0-D3(BJ)": -11.1, "r²SCAN-D4": -11.1, "ωB97M(2)": -12.4, "CCSD(T)": -12.4}, "spread_across_methods_in_powers_of_ten": 1.3, "in_ωB97M-V": {"set_by": "the products' parting", "ΔH_kJ_per_mol": 320, "log10_of_the_prefactor_of_exp(−ΔH/RT)_per_s": 17.0}}, "400 °C": {"log10_of_the_rate_per_s": {"ωB97M-V": -7.8, "PBE0-D3(BJ)": -6.9, "r²SCAN-D4": -6.9, "ωB97M(2)": -8.0, "CCSD(T)": -8.0}, "spread_across_methods_in_powers_of_ten": 1.1, "in_ωB97M-V": {"set_by": "the products' parting", "ΔH_kJ_per_mol": 321, "log10_of_the_prefactor_of_exp(−ΔH/RT)_per_s": 17.0}}}, "species": [{"species": "SnH3Et", "name": "ethyltrihydridotin", "formula": "C2H8Sn", "spin": "singlet", "starts_relaxed": {"by the learned potential": 16, "by DFT, until clearly higher": 2}, "in_PBE0-D3(BJ)": {"bonds_to_the_centre": [{"ligand": "H", "count": 3, "distances_Å": {"Sn–H": 1.713}, "bond_order": 0.95, "relaxed_force_constant_N_per_m": 215, "ligand's_intrinsic_charge_e": -0.15}, {"ligand": "Et", "count": 1, "distances_Å": {"Sn–C": 2.151}, "bond_order": 0.91, "relaxed_force_constant_N_per_m": 208, "ligand's_intrinsic_charge_e": -0.24}], "angles_degrees": {"C–Sn–H": [110, 111], "H–Sn–H": [109]}, "centre's_charge_e": {"intrinsic": 0.68, "Bader": 1.42}, "dipole_moment_D": 0.97, "highest_filled_level_eV": -7.82, "orbital_gap_eV": 7.56, "zero_point_energy_kJ_per_mol": 222.7, "entropy_at_298_K_J_per_mol_K": 325, "strongest_harmonic_infrared_bands_[cm⁻¹,km/mol]": [[686, 203], [694, 60], [726, 70], [1925, 489], [3036, 38]], "atoms_Å": "Sn 0.000 0.000 0.000; H -1.431 -0.792 0.509; H 1.352 -0.807 0.671; H 0.090 -0.087 -1.708; C -1.224 2.828 0.002; C -0.060 2.061 0.612; H -1.235 3.870 0.335; H -1.173 2.836 -1.089; H -2.185 2.389 0.278; H -0.110 2.073 1.703; H 0.896 2.511 0.335"}}, {"species": "SnH2Et", "name": "ethyldihydridotin", "formula": "C2H7Sn", "spin": "doublet", "⟨S²⟩_in_ωB97M-V": 0.751, "starts_relaxed": {"by the learned potential": 24, "by DFT, until clearly higher": 3}, "in_PBE0-D3(BJ)": {"bonds_to_the_centre": [{"ligand": "H", "count": 2, "distances_Å": {"Sn–H": 1.728}, "bond_order": 0.95, "relaxed_force_constant_N_per_m": 199, "ligand's_intrinsic_charge_e": -0.14}, {"ligand": "Et", "count": 1, "distances_Å": {"Sn–C": 2.169}, "bond_order": 0.92, "relaxed_force_constant_N_per_m": 187, "ligand's_intrinsic_charge_e": -0.22}], "angles_degrees": {"C–Sn–H": [109], "H–Sn–H": [108]}, "centre's_charge_e": {"intrinsic": 0.5, "Bader": 1.03}, "centre's_intrinsic_spin_population": 0.88, "dipole_moment_D": 1.09, "highest_filled_level_eV": -5.74, "orbital_gap_eV": 2.98, "zero_point_energy_kJ_per_mol": 201.6, "entropy_at_298_K_J_per_mol_K": 327, "strongest_harmonic_infrared_bands_[cm⁻¹,km/mol]": [[458, 38], [555, 44], [692, 115], [1837, 145], [1861, 254]], "atoms_Å": "Sn 0.000 0.000 0.000; H 0.539 1.543 0.559; H 0.438 -0.132 -1.666; C 2.537 -1.451 0.947; C 1.028 -1.548 1.119; H 2.832 -1.562 -0.099; H 2.924 -0.491 1.296; H 3.050 -2.234 1.514; H 0.647 -2.509 0.773; H 0.737 -1.439 2.165"}}, {"species": "H", "name": "hydrogen atom", "formula": "H", "smiles": "[H]", "spin": "doublet", "⟨S²⟩_in_ωB97M-V": 0.75}], "run_times": ["search over shapes, conformers and spins, with the learned potential OrbMol-v2, 2 runs (10 to 11 atoms): 33 to 34 s each on 4 vCPUs (AMD EPYC).", "PBE0-D3(BJ) relaxations and vibrations, in the DFT code, 3 runs (1 to 11 atoms): 4 to 169 s each on 4 vCPUs (AMD EPYC, Intel Xeon).", "single points in four functionals, with PBE0's charges and bond orders, in the DFT code, 3 runs (1 to 11 atoms): 7 to 103 s each on 4 vCPUs (AMD EPYC, Intel Xeon).", "PBE0 single points without and with spin–orbit coupling, in the DFT code, 3 runs (1 to 11 atoms): 3 to 31 s each on 4 vCPUs (AMD EPYC).", "CCSD(T) in a triple-zeta basis, and MP2 in a quadruple-zeta one, in the DFT code, 2 runs (10 to 11 atoms): 38 to 122 s each on 8 vCPUs (AMD EPYC).", "CCSD(T) in a triple-zeta basis, and MP2 in a quadruple-zeta one, in the DFT code (1 atoms): 2 s on 4 vCPUs (AMD EPYC).", "PBE0-D3(BJ) single points of the two unrelaxed fragments, in the DFT code (10 atoms): 6 s on 4 vCPUs (AMD EPYC)."]}